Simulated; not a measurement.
{"formula": "Ni3Al", "space_group": "Pm-3m", "property": "the elastic constants, and the bulk, shear and Young's moduli", "method": {"name": "small strains, starting from the crystal as relaxed in r²SCAN+rVV10", "program": "our DFT code", "run_in": "r²SCAN+rVV10", "as_run": ["Our DFT code strained the relaxed crystal, in r²SCAN+rVV10."], "in_general": "The cell is strained slightly along each independent direction, its atoms are relaxed, and the elastic constants are read from the stresses, in the ground state's own method and magnetic order. The moduli are Hill's means for a dense polycrystal at 0 K. They say how a perfect crystal gives at first, and nothing of when it yields or breaks. Our DFT code, VASP or ABINIT gives the forces and stresses, and our own scripts fit the constants to them. Outside our DFT code they also relax the atoms, and they correct VASP's stress for its cutoff."}, "notes": ["Our DFT code strained the relaxed crystal, in r²SCAN+rVV10."], "values": {"bulk_modulus_in_GPa": 208, "shear_modulus_in_GPa": 105, "Young's_modulus_in_GPa": 269}, "structure": {"cell": {"a": 3.516}, "sites": [["Ni", "3c", 0, 0.5, 0.5], ["Al", "1a", 0, 0, 0]], "relaxed_in": "r²SCAN+rVV10", "starting_structure": "a calculated one from the Materials Project"}, "notes_on_the_results": {"notes": ["Elastic constants in GPa (atoms relaxed under strains of about 2%): C₁₁ = 283, C₁₂ = 171, C₄₄ = 159.", "A polycrystal, by Hill's mean: bulk modulus 208 GPa, shear modulus 105 GPa, Young's modulus 269 GPa, Poisson's ratio 0.28."]}, "run_times": {"this_calculation": ["Our DFT code, r²SCAN+rVV10 relaxation in a fixed cell for the elastic constants, 3 runs (4 atoms, 21×21×21 k-mesh, spin-polarised, 1 step): 15 to 54 s each on 16 vCPUs (AMD EPYC), summing to 2.0 min."]}}